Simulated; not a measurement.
{"formula": "ZnTeO4", "space_group": "Pbcn", "property": "large polarons", "method": {"name": "r²SCAN, by Fröhlich's model and Feynman's solution of it, from the band masses, the Born charges and the vibrations at Γ", "program": "dft", "known_error": "In our tests on six simple semiconductors and halides, the electrons' coupling lay within 20% of the value that follows from measurements in five (listed by Devreese, arXiv:cond-mat/0004497) and was half of it in CuCl (whose measured phonon we took from memory), and holes, edges of d or f bands and compounds of Pb, Bi or Po weren't tested."}, "notes": ["Spin–orbit coupling is left out. Where an edge is made of the levels of Te, other than s levels, it can change that carrier's mass severalfold, and the other values change with the mass.", "Masses are in electron masses, at the polar phonons' energy from each band edge, and α is the Fröhlich coupling. The model leaves out short-range forces, which can trap a carrier whatever its α.", "The remaining notes are on the crystal's structure and ground state.", "The gap of an oxide of Zn, Cd, In or tetravalent Sn in r²SCAN is often half the real one."], "caution": "Some of these results are doubtful; see the notes after them.", "values": {"electron_frohlich_coupling": 1.45, "electron_polaron_binding_meV": 92, "electron_polaron_mass_m_e": 0.5, "hole_frohlich_coupling": 3.25, "hole_polaron_binding_meV": 208, "hole_polaron_mass_m_e": 3.9, "mean_longitudinal_polar_phonon_meV": 63}, "structure": {"cell": {"a": 4.678, "b": 5.569, "c": 10.332}, "sites": [["Zn", "4a", 0, 0, 0], ["Te", "4c", 0, 0.3085, 0.25], ["O", "8d", 0.1856, 0.2836, 0.0908], ["O", "8d", 0.2424, 0.046, 0.3244]], "relaxed_in": "r²SCAN", "starting_structure": "a guess, made by putting other elements into another crystal's structure, and relaxing or resizing it with learned potentials"}, "ground_state": {"method": "r²SCAN", "program": "dft", "energy_above_hull_meV_per_atom": 0, "magnetic_order": "none"}, "notes_on_the_results": {"notes": ["ε∞ is 4.42 and ε₀ is 14.1, and 1/ε∞ − 1/ε₀, as a mean over directions, is 0.155. The longitudinal polar modes that screen most lie between 37 and 96 meV.", "Electrons, at Γ: the conductivity mass is 0.38, and α uses ⟨√m⟩² = 0.38. Summed over the polar modes, α is 1.45, and with a mean phonon of 62 meV the length √(ħ/2mω) is 12.7 Å. The polaron is bound by 92.2 meV, and its mass is 0.50.", "Holes, at Γ: the conductivity mass is 1.6, and α uses ⟨√m⟩² = 1.9. Summed over the polar modes, α is 3.25, and with a mean phonon of 61 meV the length √(ħ/2mω) is 5.8 Å. The polaron is bound by 208 meV, and its mass is 3.9. With the band's anisotropy, the coupling adds to the polaron's mass, to first order, as α = 3.99 would in a round band. By direction and band, the masses run from about 0.83 to 8.1 or more, so one mass stands for them only roughly. So heavy a carrier, with so short a length, may really be a small polaron, which this model doesn't describe.", "Each band within 0.12 eV of an edge is calculated out to 0.4 Å⁻¹ from it, and interpolated smoothly between the calculated directions. The conductivity mass is from the carriers' mean squared speed in those bands, by Boltzmann's weights. Their kT is set to two fifths of the phonons' energy, so that a parabolic band's current would be carried at that energy.", "For the coupling and the range of masses, a band is taken as a parabola in each direction, which understates α and the polaron's mass where it flattens further out. Where it doesn't reach the phonons' energy, the parabola is fitted where it comes nearest to that, and is rough. In the coupling, a split-off band counts by its Boltzmann factor at 300 K, or is left out if it's over 0.04 eV away and flat in some direction. A polaron's mass is the conductivity mass times the factor that Feynman's whole solution gives for the ellipsoid that best fits its band.", "With so narrow a calculated gap, ε∞ and a light band's mass can be far off, and the polarons' values with them."]}, "run_times": {"this_property": ["r²SCAN DFPT Γ-point phonons, permittivity and Born charges with their ground state (24 atoms, 80 k-points, further k-points of its own for the field's response): 4.3 min on 16 vCPUs (Intel Xeon).", "r²SCAN single point with band energies (24 atoms, 40 k-points, bands at 56 k-points): 13 s on 16 vCPUs (Intel Xeon).", "Together these used 73 vCPU-minutes."]}}